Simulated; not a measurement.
{"material": "amorphous Ti₀.₈Hf₀.₂O₁.₂₂N₀.₅₂ on GaN", "family": "amorphous insulators on GaN and silicon carbide", "design": {"channel": "GaN", "host": "Ti", "guest": "Hf", "share": 0.2, "nitrogen": 0.3}, "what": "one periodic stack of amorphous Ti₀.₈Hf₀.₂O₁.₂₂N₀.₅₂ and GaN(0001), with two interfaces", "formula": "Ga120Hf8Ti33H18N144O55", "method": "Quenched from the melt with the learned potential PET-MAD, and partly relaxed in r²SCAN with the channel's inner planes held. The barriers use this stack's line-up, HSE06 edges for the channel, and dielectric-dependent PBE0 edges for the vibrating glass. The channel is two mirrored halves, whose backs are capped with hydrogen and face each other across a gap.", "check_against_measurements": {"summary": "Barriers for holes were compared with 18 photoemission values from three groups, mostly of simple oxides on GaN. A change of insulator within one group's values was 0.63 eV off, against 1.03 eV for predicting no change, but among the metal oxides alone it was hardly better than predicting no change. Barriers for electrons failed the same check (1.6 eV off, no better than no change), and oxynitrides, the interface's own dipole and the other properties are unchecked.", "properties": {"barrier for holes": {"bar": "missed, with an error in a change of 0.63 eV, where 0.5 was allowed and predicting no change gives 1.03", "least_change_taken_as_resolved": "0.65 eV"}}, "failed": {"barrier for electrons": "an error in a change of 1.63 eV, against a bar of 0.50 and 1.60 for predicting no change"}}, "known_limit": "Against 12 measured cases on GaN and SiC, ten of this method's conduction edges were within about 0.8 eV, as often high as low. MgO's was about 3 eV too low, and that of an oxide of Al and Ti 1.5 eV too high. So a change in the barrier for electrons between insulators was no better than predicting none.", "caveats": ["By our own rule, a cell is partly crystallised if its cations' strongest Bragg peak is over half a perfect crystal's. Glassy ones have 0.15 to 0.4 of it, and some lie between.", "The hybrid's gaps of these glasses can miss those of real films by about 2 eV either way. Silica's is 9.9 eV against a measured 8.9 (Afanas'ev and Stesmans, 2000), and MgO's barriers on GaN are 2.3 eV for holes and 0.1 for electrons, against a measured 1.2 and 2.8 (Supardan and colleagues, 2019)."], "against_photoemission": "This very pair wasn't compared. In the check's TiO₂ on GaN, the insulator's conduction edge over the channel's valence edge is 0.53 eV above one group's measured value, and the barrier for holes is 0.34 eV above one group's measured value. Nitrogen moves the valence edge, and this design may miss by another amount.", "quench_ps": 13.8, "partly_crystallised": false, "strongest_bragg_peak_of_the_cations": 0.235, "barriers_ev": {"electrons": -0.143, "holes": 0.367}, "r2scan_gap_at_one_k_point_ev": 1.784, "largest_force_left_ev_angstrom": 0.123, "structure_from_learned_potential": {"lattice_angstrom": [[9.567, 5.524, 0.0], [-9.567, 5.524, 0.0], [0.0, 0.0, 44.18]], "sites_fractional": [["Ga", 0.996, 0.4919, 0.6342], ["Ga", 0.1589, 0.8276, 0.6364], ["Ga", 0.9957, 0.9948, 0.6364], ["Ga", 0.161, 0.3266, 0.6335], ["Ga", 0.3285, 0.663, 0.6347], ["Ga", 0.3301, 0.1632, 0.6371], ["Ga", 0.4929, 0.4984, 0.634], ["Ga", 0.6813, 0.8312, 0.6377], ["Ga", 0.4943, 0.9925, 0.6367], ["Ga", 0.658, 0.3275, 0.6355], ["Ga", 0.8273, 0.6558, 0.6306], ["Ga", 0.8265, 0.1608, 0.6344], ["N", 0.1616, 0.6627, 0.6204], ["N", 0.329, 0.9956, 0.622], ["N", 0.1648, 0.1617, 0.6208], ["N", 0.3252, 0.4963, 0.6196], ["N", 0.5047, 0.8289, 0.6233], ["N", 0.4941, 0.3309, 0.621], ["N", 0.6612, 0.6606, 0.6197], ["N", 0.8351, 0.0015, 0.6197], ["N", 0.659, 0.1605, 0.6214], ["N", 0.8271, 0.4877, 0.6188], ["N", 0.9952, 0.8292, 0.6201], ["N", 0.9947, 0.3246, 0.6196], ["Ga", 0.1659, 0.6664, 0.5764], ["Ga", 0.3328, 0.9997, 0.5772], ["Ga", 0.1666, 0.1657, 0.5767], ["Ga", 0.332, 0.4997, 0.5759], ["Ga", 0.5016, 0.8331, 0.5776], ["Ga", 0.4992, 0.3328, 0.5766], ["Ga", 0.6655, 0.6666, 0.5759], ["Ga", 0.8341, 0.0004, 0.5762], ["Ga", 0.6658, 0.166, 0.5767], ["Ga", 0.8325, 0.4976, 0.5755], ["Ga", 0.0004, 0.834, 0.5763], ["Ga", 0.9993, 0.3319, 0.5759], ["N", 0.0, 0.5, 0.5618], ["N", 0.1667, 0.8333, 0.5618], ["N", 0.0, 0.0, 0.5618], ["N", 0.1667, 0.3333, 0.5618], ["N", 0.3333, 0.6667, 0.5618], ["N", 0.3333, 0.1667, 0.5618], ["N", 0.5, 0.5, 0.5618], ["N", 0.6667, 0.8333, 0.5618], ["N", 0.5, 0.0, 0.5618], ["N", 0.6667, 0.3333, 0.5618], ["N", 0.8333, 0.6667, 0.5618], ["N", 0.8333, 0.1667, 0.5618], ["Ga", 0.0, 0.5, 0.5175], ["Ga", 0.1667, 0.8333, 0.5175], ["Ga", 0.0, 0.0, 0.5175], ["Ga", 0.1667, 0.3333, 0.5175], ["Ga", 0.3333, 0.6667, 0.5175], ["Ga", 0.3333, 0.1667, 0.5175], ["Ga", 0.5, 0.5, 0.5175], ["Ga", 0.6667, 0.8333, 0.5175], ["Ga", 0.5, 0.0, 0.5175], ["Ga", 0.6667, 0.3333, 0.5175], ["Ga", 0.8333, 0.6667, 0.5175], ["Ga", 0.8333, 0.1667, 0.5175], ["N", 0.1667, 0.6667, 0.503], ["N", 0.3333, 1.0, 0.503], ["N", 0.1667, 0.1667, 0.503], ["N", 0.3333, 0.5, 0.503], ["N", 0.5, 0.8333, 0.503], ["N", 0.5, 0.3333, 0.503], ["N", 0.6667, 0.6667, 0.503], ["N", 0.8333, 1.0, 0.503], ["N", 0.6667, 0.1667, 0.503], ["N", 0.8333, 0.5, 0.503], ["N", 0.0, 0.8333, 0.503], ["N", 1.0, 0.3333, 0.503], ["Ga", 0.1667, 0.6667, 0.4587], ["Ga", 0.3333, 1.0, 0.4587], ["Ga", 0.1667, 0.1667, 0.4587], ["Ga", 0.3333, 0.5, 0.4587], ["Ga", 0.5, 0.8333, 0.4587], ["Ga", 0.5, 0.3333, 0.4587], ["Ga", 0.6667, 0.6667, 0.4587], ["Ga", 0.8333, 1.0, 0.4587], ["Ga", 0.6667, 0.1667, 0.4587], ["Ga", 0.8333, 0.5, 0.4587], ["Ga", 0.0, 0.8333, 0.4587], ["Ga", 1.0, 0.3333, 0.4587], ["N", 0.0, 0.5, 0.4442], ["N", 0.1667, 0.8333, 0.4442], ["N", 0.0, 0.0, 0.4442], ["N", 0.1667, 0.3333, 0.4442], ["N", 0.3333, 0.6667, 0.4442], ["N", 0.3333, 0.1667, 0.4442], ["N", 0.5, 0.5, 0.4442], ["N", 0.6667, 0.8333, 0.4442], ["N", 0.5, 0.0, 0.4442], ["N", 0.6667, 0.3333, 0.4442], ["N", 0.8333, 0.6667, 0.4442], ["N", 0.8333, 0.1667, 0.4442], ["Ga", 0.0, 0.5, 0.3999], ["Ga", 0.1667, 0.8333, 0.3999], ["Ga", 0.0, 0.0, 0.3999], ["Ga", 0.1667, 0.3333, 0.3999], ["Ga", 0.3333, 0.6667, 0.3999], ["Ga", 0.3333, 0.1667, 0.3999], ["Ga", 0.5, 0.5, 0.3999], ["Ga", 0.6667, 0.8333, 0.3999], ["Ga", 0.5, 0.0, 0.3999], ["Ga", 0.6667, 0.3333, 0.3999], ["Ga", 0.8333, 0.6667, 0.3999], ["Ga", 0.8333, 0.1667, 0.3999], ["N", 0.1667, 0.6667, 0.3854], ["N", 0.3333, 1.0, 0.3854], ["N", 0.1667, 0.1667, 0.3854], ["N", 0.3333, 0.5, 0.3854], ["N", 0.5, 0.8333, 0.3854], ["N", 0.5, 0.3333, 0.3854], ["N", 0.6667, 0.6667, 0.3854], ["N", 0.8333, 1.0, 0.3854], ["N", 0.6667, 0.1667, 0.3854], ["N", 0.8333, 0.5, 0.3854], ["N", 0.0, 0.8333, 0.3854], ["N", 1.0, 0.3333, 0.3854], ["H", 0.3333, 1.0, 0.3624], ["H", 0.1667, 0.1667, 0.3624], ["H", 0.3333, 0.5, 0.3624], ["H", 0.5, 0.8333, 0.3624], ["H", 0.6667, 0.6667, 0.3624], ["H", 0.6667, 0.1667, 0.3624], ["H", 0.8333, 0.5, 0.3624], ["H", 0.0, 0.8333, 0.3624], ["H", 1.0, 0.3333, 0.3624], ["Ga", 0.0022, 0.5006, 0.0011], ["Ga", 0.1709, 0.8423, 0.9992], ["Ga", 0.9969, 0.0004, 0.0016], ["Ga", 0.1668, 0.3333, 0.0], ["Ga", 0.3323, 0.6693, 0.9989], ["Ga", 0.3344, 0.1719, 0.001], ["Ga", 0.5011, 0.502, 0.9992], ["Ga", 0.6652, 0.8351, 0.999], ["Ga", 0.5012, 0.0065, 0.9983], ["Ga", 0.6734, 0.3372, 0.9985], ["Ga", 0.839, 0.6681, 0.9993], ["Ga", 0.8336, 0.166, 0.0003], ["N", 0.1675, 0.6729, 0.0138], ["N", 0.3361, 0.0051, 0.0145], ["N", 0.1641, 0.167, 0.0149], ["N", 0.3346, 0.5018, 0.0143], ["N", 0.4987, 0.8374, 0.0133], ["N", 0.5072, 0.3388, 0.0137], ["N", 0.67, 0.6681, 0.0127], ["N", 0.8304, 0.9987, 0.0156], ["N", 0.6674, 0.1697, 0.0143], ["N", 0.8359, 0.5022, 0.0144], ["N", 0.0018, 0.835, 0.0146], ["N", 0.0008, 0.3327, 0.0147], ["Ga", 0.1672, 0.668, 0.0584], ["Ga", 0.3341, 0.0003, 0.0586], ["Ga", 0.1662, 0.1668, 0.059], ["Ga", 0.3337, 0.5003, 0.0585], ["Ga", 0.4999, 0.8343, 0.058], ["Ga", 0.5019, 0.3346, 0.0583], ["Ga", 0.6673, 0.667, 0.058], ["Ga", 0.8326, 0.9997, 0.0591], ["Ga", 0.6664, 0.167, 0.0584], ["Ga", 0.8332, 0.5, 0.0587], ["Ga", 0.0004, 0.8332, 0.0587], ["Ga", 0.0001, 0.3328, 0.0589], ["N", 0.0, 0.5, 0.0733], ["N", 0.1667, 0.8333, 0.0733], ["N", 0.0, 0.0, 0.0733], ["N", 0.1667, 0.3333, 0.0733], ["N", 0.3333, 0.6667, 0.0733], ["N", 0.3333, 0.1667, 0.0733], ["N", 0.5, 0.5, 0.0733], ["N", 0.6667, 0.8333, 0.0733], ["N", 0.5, 0.0, 0.0733], ["N", 0.6667, 0.3333, 0.0733], ["N", 0.8333, 0.6667, 0.0733], ["N", 0.8333, 0.1667, 0.0733], ["Ga", 0.0, 0.5, 0.1176], ["Ga", 0.1667, 0.8333, 0.1176], ["Ga", 0.0, 0.0, 0.1176], ["Ga", 0.1667, 0.3333, 0.1176], ["Ga", 0.3333, 0.6667, 0.1176], ["Ga", 0.3333, 0.1667, 0.1176], ["Ga", 0.5, 0.5, 0.1176], ["Ga", 0.6667, 0.8333, 0.1176], ["Ga", 0.5, 0.0, 0.1176], ["Ga", 0.6667, 0.3333, 0.1176], ["Ga", 0.8333, 0.6667, 0.1176], ["Ga", 0.8333, 0.1667, 0.1176], ["N", 0.1667, 0.6667, 0.1321], ["N", 0.3333, 1.0, 0.1321], ["N", 0.1667, 0.1667, 0.1321], ["N", 0.3333, 0.5, 0.1321], ["N", 0.5, 0.8333, 0.1321], ["N", 0.5, 0.3333, 0.1321], ["N", 0.6667, 0.6667, 0.1321], ["N", 0.8333, 1.0, 0.1321], ["N", 0.6667, 0.1667, 0.1321], ["N", 0.8333, 0.5, 0.1321], ["N", 0.0, 0.8333, 0.1321], ["N", 1.0, 0.3333, 0.1321], ["Ga", 0.1667, 0.6667, 0.1764], ["Ga", 0.3333, 1.0, 0.1764], ["Ga", 0.1667, 0.1667, 0.1764], ["Ga", 0.3333, 0.5, 0.1764], ["Ga", 0.5, 0.8333, 0.1764], ["Ga", 0.5, 0.3333, 0.1764], ["Ga", 0.6667, 0.6667, 0.1764], ["Ga", 0.8333, 1.0, 0.1764], ["Ga", 0.6667, 0.1667, 0.1764], ["Ga", 0.8333, 0.5, 0.1764], ["Ga", 0.0, 0.8333, 0.1764], ["Ga", 1.0, 0.3333, 0.1764], ["N", 0.0, 0.5, 0.1908], ["N", 0.1667, 0.8333, 0.1908], ["N", 0.0, 0.0, 0.1908], ["N", 0.1667, 0.3333, 0.1908], ["N", 0.3333, 0.6667, 0.1908], ["N", 0.3333, 0.1667, 0.1908], ["N", 0.5, 0.5, 0.1908], ["N", 0.6667, 0.8333, 0.1908], ["N", 0.5, 0.0, 0.1908], ["N", 0.6667, 0.3333, 0.1908], ["N", 0.8333, 0.6667, 0.1908], ["N", 0.8333, 0.1667, 0.1908], ["Ga", 0.0, 0.5, 0.2351], ["Ga", 0.1667, 0.8333, 0.2351], ["Ga", 0.0, 0.0, 0.2351], ["Ga", 0.1667, 0.3333, 0.2351], ["Ga", 0.3333, 0.6667, 0.2351], ["Ga", 0.3333, 0.1667, 0.2351], ["Ga", 0.5, 0.5, 0.2351], ["Ga", 0.6667, 0.8333, 0.2351], ["Ga", 0.5, 0.0, 0.2351], ["Ga", 0.6667, 0.3333, 0.2351], ["Ga", 0.8333, 0.6667, 0.2351], ["Ga", 0.8333, 0.1667, 0.2351], ["N", 0.1667, 0.6667, 0.2496], ["N", 0.3333, 1.0, 0.2496], ["N", 0.1667, 0.1667, 0.2496], ["N", 0.3333, 0.5, 0.2496], ["N", 0.5, 0.8333, 0.2496], ["N", 0.5, 0.3333, 0.2496], ["N", 0.6667, 0.6667, 0.2496], ["N", 0.8333, 1.0, 0.2496], ["N", 0.6667, 0.1667, 0.2496], ["N", 0.8333, 0.5, 0.2496], ["N", 0.0, 0.8333, 0.2496], ["N", 1.0, 0.3333, 0.2496], ["H", 0.3333, 1.0, 0.2727], ["H", 0.1667, 0.1667, 0.2727], ["H", 0.3333, 0.5, 0.2727], ["H", 0.5, 0.8333, 0.2727], ["H", 0.6667, 0.6667, 0.2727], ["H", 0.6667, 0.1667, 0.2727], ["H", 0.8333, 0.5, 0.2727], ["H", 0.0, 0.8333, 0.2727], ["H", 1.0, 0.3333, 0.2727], ["Ti", 0.1809, 0.7294, 0.8845], ["Ti", 0.7604, 0.6768, 0.8879], ["O", 0.01, 0.7202, 0.9056], ["N", 0.2306, 0.4924, 0.7905], ["O", 0.8681, 0.2646, 0.7802], ["N", 0.3349, 0.2063, 0.9598], ["O", 0.4843, 0.5032, 0.9556], ["N", 0.7919, 0.8295, 0.735], ["O", 0.1755, 0.3431, 0.9568], ["O", 0.345, 0.9145, 0.7379], ["N", 0.7291, 0.4972, 0.8982], ["Ti", 0.0065, 0.8444, 0.9377], ["O", 0.599, 0.1508, 0.7882], ["Ti", 0.7996, 0.5395, 0.8225], ["N", 0.8166, 0.3128, 0.7229], ["N", 0.3183, 0.6508, 0.9562], ["Ti", 0.3368, 0.3443, 0.9372], ["O", 0.0718, 0.0067, 0.6762], ["O", 0.3904, 0.3763, 0.7882], ["O", 0.5326, 0.1541, 0.9032], ["O", 0.9783, 0.1574, 0.8919], ["N", 0.5141, 0.697, 0.8358], ["Ti", 0.5095, 0.9976, 0.7599], ["O", 0.8524, 0.6942, 0.8499], ["O", 0.3404, 0.4295, 0.8426], ["Ti", 0.7991, 0.9733, 0.938], ["O", 0.7791, 0.8758, 0.8501], ["Hf", 0.4894, 0.6738, 0.931], ["Ti", 0.4445, 0.487, 0.7533], ["N", 0.3785, 0.6012, 0.7346], ["Ti", 0.633, 0.1321, 0.7028], ["Ti", 0.2048, 0.5619, 0.7525], ["Ti", 0.1089, 0.5287, 0.8201], ["O", 0.1914, 0.0887, 0.7366], ["O", 0.8735, 0.6, 0.7232], ["Ti", 0.6276, 0.8891, 0.8299], ["O", 0.1161, 0.4163, 0.727], ["O", 0.1447, 0.0182, 0.9102], ["Hf", 0.3444, 0.0746, 0.929], ["Ti", 0.8955, 0.8575, 0.8245], ["N", 0.6395, 0.987, 0.7325], ["N", 0.6516, 0.825, 0.9558], ["O", 0.5821, 0.6353, 0.8929], ["O", 0.0894, 0.5527, 0.9056], ["O", 0.33, 0.9607, 0.7971], ["O", 0.61, 0.4737, 0.8375], ["Hf", 0.563, 0.3321, 0.8788], ["O", 0.8591, 0.6977, 0.7964], ["O", 0.8855, 0.6686, 0.9572], ["O", 0.5909, 0.4726, 0.7321], ["O", 0.1554, 0.818, 0.8494], ["Ti", 0.5188, 0.1123, 0.8276], ["N", 0.4227, 0.7566, 0.8945], ["Hf", 0.1731, 0.8308, 0.7661], ["O", 0.3446, 0.1932, 0.6795], ["Ti", 0.8249, 0.4596, 0.6943], ["Ti", 0.9123, 0.1733, 0.8068], ["O", 0.1304, 0.6528, 0.7862], ["N", 0.9608, 0.4348, 0.6752], ["O", 0.3716, 0.1324, 0.843], ["Ti", 0.3148, 0.4955, 0.6969], ["O", 0.303, 0.6555, 0.6773], ["O", 0.0852, 0.9296, 0.7945], ["O", 0.3349, 0.3485, 0.7207], ["Ti", 0.6877, 0.1768, 0.938], ["O", 0.179, 0.8949, 0.9574], ["O", 0.1619, 0.6834, 0.7301], ["N", 0.2196, 0.6191, 0.8522], ["O", 0.8348, 0.6255, 0.6712], ["N", 0.1431, 0.8098, 0.6794], ["N", 0.8067, 0.1325, 0.9582], ["N", 0.6363, 0.3153, 0.6796], ["O", 0.6498, 0.2644, 0.847], ["O", 0.9268, 0.4939, 0.8302], ["O", 0.3066, 0.4859, 0.9085], ["O", 0.7978, 0.1327, 0.678], ["Ti", 0.7925, 0.9732, 0.7056], ["O", 0.0511, 0.3257, 0.8295], ["Ti", 0.498, 0.9482, 0.8902], ["O", 0.8294, 0.3105, 0.9059], ["O", 0.9593, 0.9682, 0.9598], ["Ti", 0.503, 0.5387, 0.8182], ["Hf", 0.7668, 0.6337, 0.7552], ["O", 0.4999, 0.0494, 0.9561], ["Ti", 0.3676, 0.6006, 0.8685], ["N", 0.8677, 0.8617, 0.908], ["Hf", 0.8944, 0.5139, 0.9259], ["Ti", 0.2166, 0.3412, 0.8087], ["Ti", 0.9635, 0.301, 0.7021], ["Ti", 0.667, 0.8415, 0.765], ["O", 0.72, 0.3477, 0.9562], ["N", 0.9747, 0.1139, 0.7199], ["N", 0.5443, 0.1842, 0.7329], ["Ti", 0.0091, 0.0112, 0.8866], ["O", 0.1552, 0.3217, 0.6765], ["O", 0.7913, 0.1134, 0.8392], ["N", 0.7939, 0.8643, 0.6738], ["O", 0.3841, 0.2737, 0.9028], ["O", 0.0163, 0.8341, 0.7418], ["Ti", 0.7322, 0.2953, 0.7624], ["Hf", 0.9447, 0.7995, 0.6961], ["Ti", 0.827, 0.1732, 0.8815], ["O", 0.4594, 0.5186, 0.6744], ["O", 0.4808, 0.9841, 0.6794], ["Ti", 0.4922, 0.2962, 0.7082], ["O", 0.0761, 0.1767, 0.7882], ["N", 0.5183, 0.9628, 0.848], ["Ti", 0.1666, 0.1624, 0.7033], ["N", 0.8203, 0.9486, 0.7932], ["O", 0.7457, 0.4516, 0.7799], ["N", 0.5921, 0.6425, 0.7768], ["O", 0.0562, 0.0002, 0.8456], ["O", 0.3071, 0.9048, 0.9004], ["Hf", 0.9996, 0.006, 0.7582], ["Ti", 0.1747, 0.5026, 0.9379], ["Ti", 0.2129, 0.9725, 0.8287], ["O", 0.544, 0.8837, 0.7884], ["O", 0.0135, 0.488, 0.9594], ["N", 0.6935, 0.0285, 0.9047], ["Ti", 0.2781, 0.7978, 0.6989]]}, "structure_after_r2scan": {"lattice_angstrom": [[9.567, 5.524, 0.0], [-9.567, 5.524, 0.0], [0.0, 0.0, 44.18]], "sites_fractional": [["Ga", 0.9991, 0.4939, 0.6344], ["Ga", 0.1632, 0.83, 0.6365], ["Ga", 0.9916, 0.9928, 0.6388], ["Ga", 0.1635, 0.3281, 0.634], ["Ga", 0.3318, 0.6654, 0.6347], ["Ga", 0.3309, 0.1647, 0.6374], ["Ga", 0.4957, 0.5008, 0.6343], ["Ga", 0.6855, 0.8339, 0.6377], ["Ga", 0.4973, 0.9947, 0.6365], ["Ga", 0.66, 0.3291, 0.6355], ["Ga", 0.8303, 0.6576, 0.6313], ["Ga", 0.8288, 0.1623, 0.6342], ["N", 0.1646, 0.6645, 0.6205], ["N", 0.3321, 0.9983, 0.6221], ["N", 0.1642, 0.1613, 0.6217], ["N", 0.3277, 0.4979, 0.62], ["N", 0.5073, 0.831, 0.6232], ["N", 0.4957, 0.3325, 0.6212], ["N", 0.6648, 0.6627, 0.6201], ["N", 0.836, 0.0038, 0.6192], ["N", 0.6616, 0.1627, 0.6213], ["N", 0.8299, 0.4897, 0.6192], ["N", 0.9979, 0.8312, 0.6209], ["N", 0.9972, 0.3267, 0.62], ["Ga", 0.1662, 0.6667, 0.5764], ["Ga", 0.3331, 0.0001, 0.5772], ["Ga", 0.1661, 0.1653, 0.5773], ["Ga", 0.3322, 0.4997, 0.576], ["Ga", 0.5022, 0.8335, 0.5776], ["Ga", 0.4992, 0.333, 0.5767], ["Ga", 0.666, 0.6668, 0.576], ["Ga", 0.8344, 0.0007, 0.5761], ["Ga", 0.666, 0.1662, 0.5767], ["Ga", 0.8328, 0.498, 0.5757], ["Ga", 0.0007, 0.8346, 0.5767], ["Ga", 0.9996, 0.3322, 0.576], ["N", 0.0, 0.5, 0.5618], ["N", 0.1667, 0.8333, 0.5618], ["N", 0.0, 0.0, 0.5618], ["N", 0.1667, 0.3333, 0.5618], ["N", 0.3333, 0.6667, 0.5618], ["N", 0.3333, 0.1667, 0.5618], ["N", 0.5, 0.5, 0.5618], ["N", 0.6667, 0.8333, 0.5618], ["N", 0.5, 0.0, 0.5618], ["N", 0.6667, 0.3333, 0.5618], ["N", 0.8333, 0.6667, 0.5618], ["N", 0.8333, 0.1667, 0.5618], ["Ga", 0.0, 0.5, 0.5175], ["Ga", 0.1667, 0.8333, 0.5175], ["Ga", 0.0, 0.0, 0.5175], ["Ga", 0.1667, 0.3333, 0.5175], ["Ga", 0.3333, 0.6667, 0.5175], ["Ga", 0.3333, 0.1667, 0.5175], ["Ga", 0.5, 0.5, 0.5175], ["Ga", 0.6667, 0.8333, 0.5175], ["Ga", 0.5, 0.0, 0.5175], ["Ga", 0.6667, 0.3333, 0.5175], ["Ga", 0.8333, 0.6667, 0.5175], ["Ga", 0.8333, 0.1667, 0.5175], ["N", 0.1667, 0.6667, 0.503], ["N", 0.3333, 1.0, 0.503], ["N", 0.1667, 0.1667, 0.503], ["N", 0.3333, 0.5, 0.503], ["N", 0.5, 0.8333, 0.503], ["N", 0.5, 0.3333, 0.503], ["N", 0.6667, 0.6667, 0.503], ["N", 0.8333, 1.0, 0.503], ["N", 0.6667, 0.1667, 0.503], ["N", 0.8333, 0.5, 0.503], ["N", 0.0, 0.8333, 0.503], ["N", 1.0, 0.3333, 0.503], ["Ga", 0.1667, 0.6667, 0.4587], ["Ga", 0.3333, 1.0, 0.4587], ["Ga", 0.1667, 0.1667, 0.4587], ["Ga", 0.3333, 0.5, 0.4587], ["Ga", 0.5, 0.8333, 0.4587], ["Ga", 0.5, 0.3333, 0.4587], ["Ga", 0.6667, 0.6667, 0.4587], ["Ga", 0.8333, 1.0, 0.4587], ["Ga", 0.6667, 0.1667, 0.4587], ["Ga", 0.8333, 0.5, 0.4587], ["Ga", 0.0, 0.8333, 0.4587], ["Ga", 1.0, 0.3333, 0.4587], ["N", 0.0, 0.5, 0.4442], ["N", 0.1667, 0.8333, 0.4442], ["N", 0.0, 0.0, 0.4442], ["N", 0.1667, 0.3333, 0.4442], ["N", 0.3333, 0.6667, 0.4442], ["N", 0.3333, 0.1667, 0.4442], ["N", 0.5, 0.5, 0.4442], ["N", 0.6667, 0.8333, 0.4442], ["N", 0.5, 0.0, 0.4442], ["N", 0.6667, 0.3333, 0.4442], ["N", 0.8333, 0.6667, 0.4442], ["N", 0.8333, 0.1667, 0.4442], ["Ga", 0.0, 0.5, 0.3999], ["Ga", 0.1667, 0.8333, 0.3999], ["Ga", 0.0, 0.0, 0.3999], ["Ga", 0.1667, 0.3333, 0.3999], ["Ga", 0.3333, 0.6667, 0.3999], ["Ga", 0.3333, 0.1667, 0.3999], ["Ga", 0.5, 0.5, 0.3999], ["Ga", 0.6667, 0.8333, 0.3999], ["Ga", 0.5, 0.0, 0.3999], ["Ga", 0.6667, 0.3333, 0.3999], ["Ga", 0.8333, 0.6667, 0.3999], ["Ga", 0.8333, 0.1667, 0.3999], ["N", 0.1667, 0.6667, 0.3854], ["N", 0.3333, 1.0, 0.3854], ["N", 0.1667, 0.1667, 0.3854], ["N", 0.3333, 0.5, 0.3854], ["N", 0.5, 0.8333, 0.3854], ["N", 0.5, 0.3333, 0.3854], ["N", 0.6667, 0.6667, 0.3854], ["N", 0.8333, 1.0, 0.3854], ["N", 0.6667, 0.1667, 0.3854], ["N", 0.8333, 0.5, 0.3854], ["N", 0.0, 0.8333, 0.3854], ["N", 1.0, 0.3333, 0.3854], ["H", 0.3333, 1.0, 0.3624], ["H", 0.1667, 0.1667, 0.3624], ["H", 0.3333, 0.5, 0.3624], ["H", 0.5, 0.8333, 0.3624], ["H", 0.6667, 0.6667, 0.3624], ["H", 0.6667, 0.1667, 0.3624], ["H", 0.8333, 0.5, 0.3624], ["H", 0.0, 0.8333, 0.3624], ["H", 1.0, 0.3333, 0.3624], ["Ga", 0.0029, 0.5012, 0.0009], ["Ga", 0.1719, 0.8435, 0.9995], ["Ga", 0.9967, 1.0, 0.0009], ["Ga", 0.1677, 0.334, 0.0003], ["Ga", 0.3328, 0.6693, 0.9989], ["Ga", 0.3344, 0.1723, 0.0012], ["Ga", 0.5015, 0.5026, 0.9995], ["Ga", 0.666, 0.8353, 0.999], ["Ga", 0.5018, 0.0081, 0.9986], ["Ga", 0.6745, 0.3382, 0.9986], ["Ga", 0.8402, 0.6686, 0.9992], ["Ga", 0.8336, 0.1657, 0.0003], ["N", 0.168, 0.6733, 0.0138], ["N", 0.3371, 0.0062, 0.0148], ["N", 0.1636, 0.1668, 0.0149], ["N", 0.3353, 0.5023, 0.0146], ["N", 0.4995, 0.8384, 0.0133], ["N", 0.5081, 0.3397, 0.0138], ["N", 0.6709, 0.6684, 0.0129], ["N", 0.831, 0.9987, 0.0155], ["N", 0.6684, 0.1707, 0.0145], ["N", 0.8371, 0.5028, 0.0145], ["N", 0.0023, 0.8357, 0.0147], ["N", 0.0012, 0.3333, 0.0146], ["Ga", 0.1672, 0.6681, 0.0583], ["Ga", 0.3341, 0.0005, 0.0587], ["Ga", 0.1658, 0.1666, 0.0589], ["Ga", 0.3336, 0.5004, 0.0586], ["Ga", 0.4999, 0.8344, 0.0579], ["Ga", 0.502, 0.3347, 0.0583], ["Ga", 0.6675, 0.667, 0.058], ["Ga", 0.8328, 0.9997, 0.059], ["Ga", 0.6665, 0.1671, 0.0584], ["Ga", 0.8334, 0.5001, 0.0586], ["Ga", 0.0004, 0.8335, 0.0587], ["Ga", 0.0001, 0.3328, 0.0587], ["N", 0.0, 0.5, 0.0733], ["N", 0.1667, 0.8333, 0.0733], ["N", 0.0, 0.0, 0.0733], ["N", 0.1667, 0.3333, 0.0733], ["N", 0.3333, 0.6667, 0.0733], ["N", 0.3333, 0.1667, 0.0733], ["N", 0.5, 0.5, 0.0733], ["N", 0.6667, 0.8333, 0.0733], ["N", 0.5, 0.0, 0.0733], ["N", 0.6667, 0.3333, 0.0733], ["N", 0.8333, 0.6667, 0.0733], ["N", 0.8333, 0.1667, 0.0733], ["Ga", 0.0, 0.5, 0.1176], ["Ga", 0.1667, 0.8333, 0.1176], ["Ga", 0.0, 0.0, 0.1176], ["Ga", 0.1667, 0.3333, 0.1176], ["Ga", 0.3333, 0.6667, 0.1176], ["Ga", 0.3333, 0.1667, 0.1176], ["Ga", 0.5, 0.5, 0.1176], ["Ga", 0.6667, 0.8333, 0.1176], ["Ga", 0.5, 0.0, 0.1176], ["Ga", 0.6667, 0.3333, 0.1176], ["Ga", 0.8333, 0.6667, 0.1176], ["Ga", 0.8333, 0.1667, 0.1176], ["N", 0.1667, 0.6667, 0.1321], ["N", 0.3333, 1.0, 0.1321], ["N", 0.1667, 0.1667, 0.1321], ["N", 0.3333, 0.5, 0.1321], ["N", 0.5, 0.8333, 0.1321], ["N", 0.5, 0.3333, 0.1321], ["N", 0.6667, 0.6667, 0.1321], ["N", 0.8333, 1.0, 0.1321], ["N", 0.6667, 0.1667, 0.1321], ["N", 0.8333, 0.5, 0.1321], ["N", 0.0, 0.8333, 0.1321], ["N", 1.0, 0.3333, 0.1321], ["Ga", 0.1667, 0.6667, 0.1764], ["Ga", 0.3333, 1.0, 0.1764], ["Ga", 0.1667, 0.1667, 0.1764], ["Ga", 0.3333, 0.5, 0.1764], ["Ga", 0.5, 0.8333, 0.1764], ["Ga", 0.5, 0.3333, 0.1764], ["Ga", 0.6667, 0.6667, 0.1764], ["Ga", 0.8333, 1.0, 0.1764], ["Ga", 0.6667, 0.1667, 0.1764], ["Ga", 0.8333, 0.5, 0.1764], ["Ga", 0.0, 0.8333, 0.1764], ["Ga", 1.0, 0.3333, 0.1764], ["N", 0.0, 0.5, 0.1908], ["N", 0.1667, 0.8333, 0.1908], ["N", 0.0, 0.0, 0.1908], ["N", 0.1667, 0.3333, 0.1908], ["N", 0.3333, 0.6667, 0.1908], ["N", 0.3333, 0.1667, 0.1908], ["N", 0.5, 0.5, 0.1908], ["N", 0.6667, 0.8333, 0.1908], ["N", 0.5, 0.0, 0.1908], ["N", 0.6667, 0.3333, 0.1908], ["N", 0.8333, 0.6667, 0.1908], ["N", 0.8333, 0.1667, 0.1908], ["Ga", 0.0, 0.5, 0.2351], ["Ga", 0.1667, 0.8333, 0.2351], ["Ga", 0.0, 0.0, 0.2351], ["Ga", 0.1667, 0.3333, 0.2351], ["Ga", 0.3333, 0.6667, 0.2351], ["Ga", 0.3333, 0.1667, 0.2351], ["Ga", 0.5, 0.5, 0.2351], ["Ga", 0.6667, 0.8333, 0.2351], ["Ga", 0.5, 0.0, 0.2351], ["Ga", 0.6667, 0.3333, 0.2351], ["Ga", 0.8333, 0.6667, 0.2351], ["Ga", 0.8333, 0.1667, 0.2351], ["N", 0.1667, 0.6667, 0.2496], ["N", 0.3333, 1.0, 0.2496], ["N", 0.1667, 0.1667, 0.2496], ["N", 0.3333, 0.5, 0.2496], ["N", 0.5, 0.8333, 0.2496], ["N", 0.5, 0.3333, 0.2496], ["N", 0.6667, 0.6667, 0.2496], ["N", 0.8333, 1.0, 0.2496], ["N", 0.6667, 0.1667, 0.2496], ["N", 0.8333, 0.5, 0.2496], ["N", 0.0, 0.8333, 0.2496], ["N", 1.0, 0.3333, 0.2496], ["H", 0.3333, 1.0, 0.2727], ["H", 0.1667, 0.1667, 0.2727], ["H", 0.3333, 0.5, 0.2727], ["H", 0.5, 0.8333, 0.2727], ["H", 0.6667, 0.6667, 0.2727], ["H", 0.6667, 0.1667, 0.2727], ["H", 0.8333, 0.5, 0.2727], ["H", 0.0, 0.8333, 0.2727], ["H", 1.0, 0.3333, 0.2727], ["Ti", 0.1945, 0.7307, 0.8854], ["Ti", 0.7529, 0.6802, 0.8841], ["O", 0.0292, 0.725, 0.9081], ["N", 0.2347, 0.4933, 0.7903], ["O", 0.8763, 0.2726, 0.782], ["N", 0.3375, 0.21, 0.9602], ["O", 0.4852, 0.5076, 0.9562], ["N", 0.8049, 0.8378, 0.7351], ["O", 0.1783, 0.3457, 0.9576], ["O", 0.3557, 0.922, 0.7384], ["N", 0.7334, 0.5075, 0.8977], ["Ti", 0.0119, 0.841, 0.9377], ["O", 0.6071, 0.1545, 0.7875], ["Ti", 0.8083, 0.5435, 0.8231], ["N", 0.8282, 0.3205, 0.7233], ["N", 0.3182, 0.6511, 0.9564], ["Ti", 0.3399, 0.3472, 0.9373], ["O", 0.0852, 0.0132, 0.6778], ["O", 0.4005, 0.384, 0.7884], ["O", 0.5415, 0.1582, 0.9034], ["O", 0.9756, 0.1495, 0.8964], ["N", 0.509, 0.7004, 0.8345], ["Ti", 0.5232, 0.0043, 0.7585], ["O", 0.877, 0.7022, 0.8497], ["O", 0.3493, 0.4328, 0.8424], ["Ti", 0.8009, 0.9733, 0.9377], ["O", 0.77, 0.8537, 0.8491], ["Hf", 0.4905, 0.6763, 0.9312], ["Ti", 0.4531, 0.4941, 0.7531], ["N", 0.3891, 0.6103, 0.7346], ["Ti", 0.6421, 0.1411, 0.701], ["Ti", 0.2155, 0.5696, 0.7528], ["Ti", 0.1132, 0.5291, 0.8199], ["O", 0.2007, 0.1019, 0.7379], ["O", 0.8869, 0.6059, 0.7241], ["Ti", 0.6322, 0.8899, 0.8285], ["O", 0.1256, 0.4228, 0.7276], ["O", 0.1487, 0.021, 0.9112], ["Hf", 0.3511, 0.0803, 0.929], ["Ti", 0.9027, 0.8564, 0.8241], ["N", 0.6523, 0.9937, 0.7319], ["N", 0.6537, 0.8253, 0.9559], ["O", 0.5738, 0.6382, 0.8921], ["O", 0.0906, 0.5477, 0.9052], ["O", 0.3367, 0.9686, 0.7986], ["O", 0.6236, 0.4952, 0.8397], ["Hf", 0.5695, 0.3351, 0.8787], ["O", 0.864, 0.7006, 0.7963], ["O", 0.8893, 0.6691, 0.9577], ["O", 0.5995, 0.477, 0.7325], ["O", 0.1712, 0.8261, 0.8515], ["Ti", 0.5213, 0.1158, 0.8264], ["N", 0.4122, 0.7556, 0.8948], ["Hf", 0.184, 0.8373, 0.7668], ["O", 0.3538, 0.2003, 0.6799], ["Ti", 0.8359, 0.4673, 0.6945], ["Ti", 0.9212, 0.1756, 0.8074], ["O", 0.1417, 0.6606, 0.7871], ["N", 0.9739, 0.4464, 0.6761], ["O", 0.3767, 0.1352, 0.8445], ["Ti", 0.3251, 0.5029, 0.6968], ["O", 0.3135, 0.6625, 0.6775], ["O", 0.0904, 0.9311, 0.7954], ["O", 0.344, 0.3568, 0.7209], ["Ti", 0.6899, 0.1797, 0.9382], ["O", 0.1832, 0.9006, 0.9584], ["O", 0.1736, 0.6922, 0.7308], ["N", 0.2206, 0.6143, 0.8528], ["O", 0.8412, 0.6302, 0.6721], ["N", 0.152, 0.8132, 0.6798], ["N", 0.8055, 0.1293, 0.9584], ["N", 0.6464, 0.3176, 0.6797], ["O", 0.653, 0.274, 0.845], ["O", 0.9337, 0.4955, 0.8307], ["O", 0.3085, 0.4864, 0.909], ["O", 0.8058, 0.1398, 0.678], ["Ti", 0.8053, 0.981, 0.7053], ["O", 0.0608, 0.3272, 0.8301], ["Ti", 0.501, 0.9505, 0.8894], ["O", 0.8295, 0.3098, 0.9058], ["O", 0.9576, 0.966, 0.9596], ["Ti", 0.5102, 0.5461, 0.818], ["Hf", 0.7749, 0.6364, 0.755], ["O", 0.5038, 0.0556, 0.9569], ["Ti", 0.3728, 0.6024, 0.8684], ["N", 0.8701, 0.8536, 0.9068], ["Hf", 0.8983, 0.5166, 0.925], ["Ti", 0.2245, 0.3438, 0.8084], ["Ti", 0.9743, 0.3089, 0.7028], ["Ti", 0.6758, 0.8469, 0.7642], ["O", 0.7226, 0.3488, 0.9565], ["N", 0.9825, 0.1223, 0.7201], ["N", 0.5556, 0.1915, 0.7325], ["Ti", 0.0133, 0.0089, 0.8874], ["O", 0.1627, 0.3293, 0.6771], ["O", 0.8053, 0.1099, 0.8409], ["N", 0.8144, 0.8779, 0.6724], ["O", 0.3928, 0.2766, 0.9037], ["O", 0.0318, 0.8437, 0.7415], ["Ti", 0.7438, 0.3021, 0.7628], ["Hf", 0.961, 0.8054, 0.6962], ["Ti", 0.8311, 0.1696, 0.8826], ["O", 0.4706, 0.5241, 0.675], ["O", 0.4888, 0.9902, 0.6794], ["Ti", 0.5032, 0.3029, 0.7081], ["O", 0.0831, 0.1784, 0.7888], ["N", 0.5311, 0.9729, 0.8475], ["Ti", 0.1785, 0.1718, 0.7038], ["N", 0.8257, 0.9529, 0.7933], ["O", 0.7532, 0.456, 0.7806], ["N", 0.6017, 0.6494, 0.7768], ["O", 0.0582, 0.0014, 0.8464], ["O", 0.3166, 0.9134, 0.9014], ["Hf", 0.0079, 0.0102, 0.7582], ["Ti", 0.1749, 0.5017, 0.9377], ["Ti", 0.2186, 0.9765, 0.8298], ["O", 0.5509, 0.8877, 0.7872], ["O", 0.0147, 0.4881, 0.9594], ["N", 0.6935, 0.0243, 0.905], ["Ti", 0.2891, 0.8037, 0.6991]]}, "definitions": "The barrier for holes is the channel's valence edge less the insulator's, and that for electrons is the insulator's conduction edge less the channel's. By our own rule, the glass's valence edge passes over one filled level for every 20 anions, which in oxides usually puts it 0.2 to 0.7 eV under the highest, and with nitrogen can put it further. Its conduction edge passes over up to as many empty levels that are spread over fewer than ten atoms.", "run_times": ["r²SCAN and HSE06 on the channel's crystal (4 atoms): 11 s on 16 vCPUs (Intel Xeon).", "melt, quench and vibrations of the glass with PET-MAD, 6 runs (107 atoms): 1,884 to 1,922 s each on 4 vCPUs (AMD EPYC).", "r²SCAN relaxation of the glass in the DFT code, with no result: 953 s on 16 vCPUs (Intel Xeon).", "r²SCAN relaxation of the glass in the DFT code, 5 runs (107 atoms): 453 to 634 s each on 16 vCPUs (Intel Xeon).", "levels of the glass in the DFT code, once with HSE06 and twice with dielectric-dependent PBE0, 5 runs (107 atoms): 403 to 906 s each on 16 vCPUs (AMD EPYC, Intel Xeon).", "melt and quench of the insulator on the channel with PET-MAD, 10 runs (288 atoms): 528 to 2,884 s each on 16 vCPUs (AMD EPYC, Intel Xeon).", "r²SCAN relaxation of the stack in the DFT code, 10 runs (378 atoms): 586 to 856 s each on 16 vCPUs (Intel Xeon)."]}